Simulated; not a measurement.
{"material": "A stack of α-In₂Se₃ (fourfold side down), α-In₂Se₃ (fourfold side up) and α-In₂Se₃ (fourfold side down), from the bottom, stacked as AbBcA CbAaC BcCaB", "series": ["3 layers of α-In₂Se₃: the stacking changes"], "method": "Plane-wave PAW DFT in VASP, with static nuclei and a dipole correction, for a free-standing stack. It's relaxed in r²SCAN+rVV10 at 380 eV and 9×9 k-points, and again in each of rev-vdW-DF2, optB86b-vdW and LDA, on that method's own lattice. The lattice is the lone layer's. HSE06-D3(BJ) gives single points on the r²SCAN+rVV10 structures, at 350 eV and 6×6 k-points. Levels are generalised Kohn–Sham ones, on the mesh and the lines of symmetry, or for HSE06 on its mesh and at the main method's edges and valleys. Spin–orbit coupling is left out unless it's named, and starts with spin were tried in r²SCAN+rVV10. Each layer's type of structure is assumed, and it may never have been made in that form. The stacking is chosen, and keeps its threefold symmetry. It needn't be the lowest. The FFT grids are set by hand, so that compared runs share them, and VASP warns wherever one is under its accurate size.", "definitions": "A stacking's letters are its planes' sites from the bottom, with capitals for the anions and a space between layers. Two layers are parallel if the sites run the same way from the first plane of each to its second. The binding energy is against the layers alone on the same lattice, per area of one interface, and a spacing is between the facing planes of atoms. The potential's step is the electrostatic potential in the vacuum above less that below, and so is positive where the dipole points up. An electron's vacuum level is that much higher below than above. The polarisation is the dipole per area, which is ε₀ times the step. The moved electrons are those that cross the middle of a gap as the layers are put together.", "known_errors": ["Against measurements, r²SCAN+rVV10's mean absolute error, as a share of their mean, is 16% for the steps of BN's and four dichalcogenides' parallel stacks of 2 to 6 layers (chiefly Wang et al., arXiv:2108.07659, and Cao et al., arXiv:2407.20303; 14 values, mostly too low; 18% in changes between like cases, with 13 of 16 the right way; mark met); 0.3% for hexagonal layers' lattice constants, against their bulk crystals' (11 values, mostly too high; 2.2% in changes between like cases, with 53 of 53 the right way; mark met); 1.6% for the distances between layers' middles, against their bulk crystals' (13 values, mostly too high; 3.4% in changes between like cases, with 67 of 67 the right way; mark met). The marks are our own, and were set beforehand.", "r²SCAN+rVV10's steps are 10% off measured ones in bilayers and 20% in thicker stacks, for BN and dichalcogenides. It puts MoS₂'s above those of WS₂, MoSe₂ and WSe₂, where the one study of all four puts it lowest.", "The LDA has no long-range dispersion. Its binding energies in an early sample of bilayers differ from r²SCAN+rVV10's by 34% (144 cases, mostly below, and 50% at worst).", "Band edges and gaps weren't checked against measurements. These methods' gaps, HSE06's included, are usually under a free layer's quasiparticle gap."], "layers": [{"layer": "α-In₂Se₃ (fourfold side down)", "structure": "of α-In₂Se₃'s type", "r²SCAN+rVV10": {"own_lattice_constant_A": 4.028, "strain_percent": 0.0, "size_of_its_own_step_V": 1.364}}, {"layer": "α-In₂Se₃ (fourfold side up)", "structure": "of α-In₂Se₃'s type", "r²SCAN+rVV10": {"own_lattice_constant_A": 4.028, "strain_percent": 0.0, "size_of_its_own_step_V": 1.364}}], "each_layer_against_the_one_below": ["antiparallel", "antiparallel"], "lattice_constant_A": {"r²SCAN+rVV10": 4.028, "rev-vdW-DF2": 4.057, "optB86b-vdW": 4.047, "LDA": 3.982}, "binding_energy_meV_per_A2": {"r²SCAN+rVV10": 15.65, "LDA": 10.78}, "spacings_from_the_bottom_A": {"r²SCAN+rVV10": [3.064, 3.129], "rev-vdW-DF2": [2.923, 3.031], "optB86b-vdW": [2.927, 3.027], "LDA": [2.786, 2.89]}, "potential's_step_mV": {"r²SCAN+rVV10": -1383.2, "rev-vdW-DF2": -1186.3, "optB86b-vdW": -1196.5, "LDA": -1295.1, "HSE06-D3(BJ)": -1413.8}, "methods_agree_on_its_sign": "yes", "polarisation_pC_per_m": {"r²SCAN+rVV10": -12.247, "rev-vdW-DF2": -10.504, "optB86b-vdW": -10.594, "LDA": -11.467, "HSE06-D3(BJ)": -12.518}, "rise_of_the_mean_potential_at_the_atoms_from_each_layer_to_the_next_mV": {"r²SCAN+rVV10": [-12.8, -12.5], "rev-vdW-DF2": [-27.7, -6.6], "rev-vdW-DF2 with spin–orbit coupling": [-28.4, -6.2], "optB86b-vdW": [-26.0, -6.1], "LDA": [-40.9, -6.4], "HSE06": [-6.7, -11.6]}, "electrons_moved_up_across_each_gap_1e12_per_cm2": {"r²SCAN+rVV10": [0.69, -0.28]}, "gap_eV": {"r²SCAN+rVV10": 0.857, "LDA": 0.339, "HSE06": 1.201}, "valence_and_conduction_edges_against_the_vacuum_above_eV": {"r²SCAN+rVV10": [-6.671, -5.814], "LDA": [-6.405, -6.066], "HSE06": [-6.912, -5.711]}, "their_places": {"r²SCAN+rVV10": ["0.30 of the way from Γ to M, with 44%, 56% and 0% on the layers from the bottom", "Γ, with 15%, 46% and 39% on the layers from the bottom"], "rev-vdW-DF2 with spin–orbit coupling": ["Γ, with 41%, 59% and 0% on the layers from the bottom", "Γ, with 22%, 42% and 36% on the layers from the bottom"], "HSE06": ["0.30 of the way from Γ to M, with 46%, 54% and 0% on the layers from the bottom", "Γ, with 14%, 47% and 39% on the layers from the bottom"]}, "r²SCAN+rVV10_structure": {"cell_A": [[3.4881, -2.0138, 0.0], [3.4881, 2.0138, 0.0], [0.0, 0.0, 41.0]], "fractional_positions": {"Se": "0.0000 0.0000 0.1777; 0.3333 0.3333 0.2693; 0.0000 0.0000 0.3424; 0.6667 0.6667 0.4172; 0.0000 0.0000 0.4903; 0.6667 0.6667 0.5818; 0.3333 0.3333 0.6581; 0.6667 0.6667 0.7496; 0.3333 0.3333 0.8228", "In": "0.3333 0.3333 0.2081; 0.6667 0.6667 0.3104; 0.3333 0.3333 0.4492; 0.0000 0.0000 0.5515; 0.6667 0.6667 0.6884; 0.0000 0.0000 0.7908"}}, "run_times": ["r²SCAN+rVV10 relaxation in VASP, 3 runs (5 atoms): 115 to 306 s each on 8 vCPUs (AMD EPYC, Intel Xeon).", "r²SCAN+rVV10 relaxation in VASP, 2 runs (15 atoms): 2,021 to 2,056 s each on 16 vCPUs (AMD EPYC).", "r²SCAN+rVV10 single point and bands in VASP (15 atoms): 1,763 s on 32 vCPUs (AMD EPYC).", "rev-vdW-DF2 relaxation in VASP, 3 runs (5 to 15 atoms): 144 to 1,216 s each on 8 vCPUs (AMD EPYC).", "rev-vdW-DF2 single point and bands in VASP (15 atoms): 327 s on 16 vCPUs (Intel Xeon).", "rev-vdW-DF2 single point and bands with spin–orbit coupling in VASP (15 atoms): 1,822 s on 32 vCPUs (AMD EPYC).", "optB86b-vdW relaxation in VASP, 3 runs (5 to 15 atoms): 130 to 844 s each on 8 vCPUs (AMD EPYC, Intel Xeon).", "optB86b-vdW single point and bands in VASP (15 atoms): 373 s on 16 vCPUs (AMD EPYC).", "LDA relaxation in VASP, 3 runs (5 to 15 atoms): 52 to 1,184 s each on 8 vCPUs (AMD EPYC).", "LDA single point and bands in VASP (15 atoms): 430 s on 16 vCPUs (AMD EPYC).", "r²SCAN+rVV10 single points with spin in VASP (15 atoms): 1,439 s on 16 vCPUs (AMD EPYC).", "r²SCAN+rVV10 single points of the layers, together and alone, in VASP (15 atoms): 752 s on 16 vCPUs (Intel Xeon).", "HSE06-D3(BJ) single point in VASP (15 atoms): 3,074 s on 32 vCPUs (AMD EPYC)."]}